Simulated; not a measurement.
{"material": "amorphous SiO₂/largely crystalline HfO₂ with an oxide layer of 75% Sr and 25% Nd", "family": "dipole layers between amorphous silica and largely crystalline hafnia", "design": {"dopant": "Nd", "codopant": "Sr", "share": 75}, "added_cations_1e14_per_cm2": {"Nd": 1.81, "Sr": 5.44}, "method": "Learned potentials made this structure. NEP89 quenched the two films, and PET-MAD relaxed them, and then, with every mass set to 25 u, melted the middle of the stack at 5000 K, held it at 3200 K for 4.5 ps, cooled it to 1400 K in 9 ps and then to 100 K, and relaxed it. r²SCAN in our DFT code at 500 eV (PAW, Γ point, dipole correction) then relaxed it for up to 12 steps, towards 0.12 eV/Å. Atoms tagged 0 stayed where the potentials put them, and those tagged 2 moved as one body. The undoped stacks' and crystalline oxides' values were calculated beforehand in our DFT code, with the same PAW files. A threshold shift is the vacuum step of a blank, which is the same stack with a layer of HfO₂, less this stack's. The learned potential is poor for open 4f shells, so it melted La in place of Nd, and only the DFT relaxation tells the two apart. There Nd is trivalent, with its 4f electrons held in the core, so their levels are left out of the gap.", "check_against_measurements": "This method missed its check: for six elements, differences between mean shifts were 0.32 V off, where 0.25 was allowed and predicting no change gives 0.44. That supports a large change's direction, and not its size. The other quantities are unchecked. No measured shift was compared for Nd. Measured with Sr alone, in other stacks: the most negative of five caps of unknown dose (Kirsch et al., Applied Physics Letters, 2008), whose shifts were 0.25 to 0.6 V in size (Sivasubramani et al., VLSI Symposium 2007).", "limits": "There is no silicon channel, gate metal or fixed charge, and the layer was put at the interface by hand. The potentials have no explicit long-range electrostatics. PET-MAD's energies favour large dipoles more than r²SCAN's do, so it probably exaggerates differences between layers. The slab's free faces can set its gap. The melt's height is fixed by an assumed volume for each oxide, which the added thickness mostly repeats.", "note": "This is one small glass. Its step scatters from glass to glass by 0.6 to 1.2 V, depending on the layer, so only the mean of many is a prediction. A state's shares are as our DFT code divides it among the atoms, and another division would give other shares.", "caution": "Some of these results are doubtful; see the notes after them.", "zero_of_the_shifts": "The blank only adds HfO₂ to HfO₂, which should shift nothing, yet its vacuum step lies 0.26 ± 0.05 V from that of the stack with no layer, for an unknown cause. So the zero of these shifts is unsure by about that much, and those from the blank were mostly more negative than the measured ones.", "threshold_shift_of_all_cells_V": {"mean": -0.955, "standard_error": 0.083, "cells": 128, "mean_from_the_stack_with_no_layer": -0.69}, "r2SCAN": {"vacuum_step_hafnia_less_silica_eV": 0.451, "slab_gap_eV": 3.821, "highest_filled_state_shares": {"O": 0.95, "Si": 0.0, "Hf": 0.04, "Sr": 0.01, "Nd": 0.0}, "lowest_empty_state_shares": {"O": 0.71, "Si": 0.22, "Hf": 0.01, "Sr": 0.06, "Nd": 0.0}, "threshold_shift_V": -1.367, "largest_force_left_eV_per_angstrom": 0.06, "dopants": {"Nd": {"effective_coordination_number": 5.19, "oxygen_bond_angstrom": 2.396, "share_of_its_oxygens_on_Si": 0.36, "share_of_its_oxygens_on_Hf": 0.73}, "Sr": {"effective_coordination_number": 5.34, "oxygen_bond_angstrom": 2.544, "share_of_its_oxygens_on_Si": 0.56, "share_of_its_oxygens_on_Hf": 0.52}}, "Si_O_Si_bridges": 43, "oxygens_on_one_Si": 11, "O_O_bonds": 0}, "structure_from_the_learned_potentials": {"cell_angstrom": [10.5, 10.5, 30.0], "elements": "O O O O O O O O O O Si O O Si O Si O Si Si Si O O Si O Si Si O O O O O O O O O Si Si Si Si O O O O Si Si Si Si O O O O O O Si O Si Si Si O Si Si O O O Si O O O O O O O O O Hf O O Hf O O O O Hf Hf O Hf Hf O O O O O O O Hf Hf Hf O O O Hf O O O O Hf O O O O O Hf Hf O O O O Hf O O O Hf Hf O O Hf Hf O O O Hf O Hf O O Hf Hf O Hf O Hf O O O Sr O Sr O Sr Sr O O Nd O O Sr O Sr O Nd O", "tags": "11111101011001100110110011000111111010000000110010101101010001010100000021221212222211112112111112211221111222121222221121212211222221111121221111111111111111111", "positions_angstrom": [[7.34, 0.859, 14.317], [3.742, 5.668, 10.453], [9.344, 10.147, 11.262], [1.26, 0.404, 10.366], [9.893, 4.451, 11.239], [9.703, 8.314, 13.42], [4.453, 9.65, 7.187], [3.411, 8.51, 13.088], [8.537, 1.467, 6.738], [8.745, 6.748, 11.494], [3.516, 4.97, 11.903], [7.376, 3.233, 5.425], [0.946, 4.693, 7.427], [3.898, 2.372, 12.662], [5.743, 10.435, 10.874], [6.876, 3.673, 9.349], [5.668, 2.308, 6.95], [5.829, 1.369, 14.652], [1.528, 2.011, 10.697], [7.638, 4.477, 6.466], [7.465, 4.765, 10.366], [6.963, 2.126, 9.848], [7.037, 1.801, 6.21], [3.736, 7.984, 9.246], [9.326, 6.8, 13.106], [10.258, 10.264, 9.99], [4.227, 7.091, 6.839], [0.634, 2.072, 7.019], [2.06, 8.692, 7.32], [7.355, 8.174, 16.016], [4.528, 3.706, 12.001], [1.971, 4.609, 12.015], [0.357, 3.454, 14.036], [0.564, 2.492, 11.866], [1.334, 1.072, 14.937], [10.15, 5.696, 7.451], [6.908, 6.996, 15.008], [1.544, 3.213, 7.756], [5.978, 0.838, 9.598], [6.539, 0.26, 5.834], [0.088, 8.867, 9.153], [5.784, 6.479, 8.816], [7.687, 3.846, 7.964], [4.573, 2.698, 8.076], [4.576, 7.453, 12.952], [4.698, 6.852, 9.961], [0.469, 8.68, 7.571], [9.09, 5.178, 6.326], [5.233, 7.558, 11.353], [5.279, 3.87, 8.991], [3.994, 5.95, 13.106], [10.352, 9.984, 6.795], [3.011, 1.753, 11.423], [0.44, 4.182, 12.493], [9.738, 0.863, 8.925], [1.63, 2.66, 14.756], [5.798, 6.813, 7.208], [8.943, 5.467, 10.464], [4.536, 1.378, 9.032], [9.944, 0.983, 7.325], [3.575, 8.362, 7.657], [5.906, 7.672, 13.844], [6.461, 5.6, 6.38], [5.616, 2.779, 15.402], [6.073, 9.755, 7.05], [4.928, 1.29, 13.226], [9.519, 5.755, 8.944], [6.605, 8.215, 6.898], [3.15, 3.108, 7.416], [6.627, 10.364, 8.466], [1.504, 2.949, 9.344], [10.481, 7.232, 7.054], [4.687, 1.359, 22.757], [0.959, 7.481, 18.915], [1.185, 8.08, 24.147], [1.182, 9.334, 22.564], [8.121, 1.108, 19.211], [6.434, 5.496, 23.046], [3.148, 6.471, 16.196], [1.187, 6.608, 22.759], [6.433, 4.121, 24.517], [8.181, 9.336, 22.564], [9.934, 5.497, 23.047], [4.686, 2.828, 24.148], [7.998, 9.077, 18.246], [1.199, 4.783, 19.96], [0.716, 0.592, 16.934], [9.891, 5.51, 20.937], [8.184, 6.611, 22.757], [10.392, 6.808, 16.444], [4.78, 8.476, 17.889], [1.188, 4.083, 22.567], [6.509, 8.05, 20.032], [9.983, 0.136, 20.989], [2.898, 7.203, 18.059], [1.023, 9.094, 20.345], [3.152, 1.721, 19.585], [2.936, 1.681, 24.574], [2.934, 4.122, 24.525], [9.875, 1.954, 16.764], [8.274, 6.603, 20.427], [9.93, 1.682, 24.574], [2.936, 6.932, 24.575], [6.589, 5.421, 20.896], [10.195, 4.159, 18.785], [6.559, 7.453, 17.818], [2.296, 5.24, 18.361], [6.434, 9.372, 24.522], [8.185, 1.364, 22.748], [4.685, 6.611, 22.755], [2.967, 5.471, 20.941], [9.932, 0.246, 23.048], [4.737, 4.927, 20.241], [6.433, 6.93, 24.574], [9.934, 6.932, 24.573], [4.69, 9.335, 22.562], [4.682, 4.084, 22.566], [2.934, 0.246, 23.047], [3.042, 8.332, 19.976], [8.252, 6.451, 18.447], [1.184, 1.359, 22.764], [4.833, 9.286, 20.345], [4.686, 8.08, 24.146], [0.428, 9.99, 18.659], [2.935, 9.373, 24.516], [8.184, 2.83, 24.143], [3.978, 10.19, 17.15], [4.682, 0.283, 18.96], [8.184, 4.088, 22.561], [6.439, 1.679, 24.571], [8.184, 8.081, 24.148], [9.933, 4.124, 24.518], [6.437, 0.244, 23.046], [4.905, 6.018, 18.56], [2.855, 0.2, 20.888], [9.861, 8.193, 17.734], [8.148, 9.947, 20.189], [6.184, 6.031, 16.092], [1.184, 2.832, 24.151], [1.621, 2.849, 20.086], [2.935, 5.494, 23.051], [9.929, 9.373, 24.519], [9.498, 8.216, 20.296], [6.364, 0.019, 21.004], [1.495, 7.765, 14.837], [1.923, 3.486, 16.1], [9.334, 2.603, 20.487], [4.497, 3.198, 19.383], [3.458, 9.846, 11.112], [7.368, 9.057, 11.968], [2.614, 1.182, 17.711], [10.066, 9.621, 16.21], [4.196, 4.487, 16.51], [2.962, 2.874, 13.861], [8.082, 6.312, 14.089], [7.783, 0.619, 16.913], [5.185, 0.24, 15.7], [9.702, 0.368, 13.723], [0.058, 5.751, 13.25], [10.317, 4.496, 16.691], [2.394, 9.033, 16.842]]}, "structure_after_r2SCAN": {"cell_angstrom": [10.5, 10.5, 30.0], "elements": "O O O O O O O O O O Si O O Si O Si O Si Si Si O O Si O Si Si O O O O O O O O O Si Si Si Si O O O O Si Si Si Si O O O O O O Si O Si Si Si O Si Si O O O Si O O O O O O O O O Hf O O Hf O O O O Hf Hf O Hf Hf O O O O O O O Hf Hf Hf O O O Hf O O O O Hf O O O O O Hf Hf O O O O Hf O O O Hf Hf O O Hf Hf O O O Hf O Hf O O Hf Hf O Hf O Hf O O O Sr O Sr O Sr Sr O O Nd O O Sr O Sr O Nd O", "tags": "11111101011001100110110011000111111010000000110010101101010001010100000021221212222211112112111112211221111222121222221121212211222221111121221111111111111111111", "positions_angstrom": [[7.454, 0.802, 14.05], [3.707, 5.684, 10.342], [9.349, 10.177, 11.264], [1.27, 0.389, 10.343], [9.88, 4.371, 11.219], [9.807, 8.3, 13.318], [4.453, 9.65, 7.187], [3.484, 8.488, 13.046], [8.537, 1.467, 6.738], [8.833, 6.749, 11.406], [3.526, 4.932, 11.762], [7.376, 3.233, 5.425], [0.946, 4.693, 7.427], [4.033, 2.393, 12.489], [5.744, 10.406, 10.848], [6.876, 3.673, 9.349], [5.668, 2.308, 6.95], [5.968, 1.354, 14.46], [1.546, 1.993, 10.681], [7.638, 4.477, 6.466], [7.472, 4.758, 10.361], [6.962, 2.125, 9.842], [7.037, 1.801, 6.21], [3.736, 7.984, 9.246], [9.416, 6.799, 12.988], [10.256, 10.259, 9.99], [4.227, 7.091, 6.839], [0.634, 2.072, 7.019], [2.06, 8.692, 7.32], [7.471, 8.089, 15.804], [4.609, 3.717, 11.768], [1.994, 4.52, 11.819], [0.584, 3.496, 14.004], [0.573, 2.433, 11.864], [1.612, 1.031, 14.68], [10.15, 5.696, 7.451], [7.004, 6.873, 14.86], [1.544, 3.213, 7.756], [5.978, 0.838, 9.598], [6.539, 0.26, 5.834], [0.088, 8.867, 9.153], [5.784, 6.479, 8.816], [7.687, 3.846, 7.964], [4.573, 2.698, 8.076], [4.601, 7.381, 12.892], [4.703, 6.858, 9.943], [0.469, 8.68, 7.571], [9.09, 5.178, 6.326], [5.255, 7.529, 11.318], [5.279, 3.87, 8.991], [3.952, 5.902, 12.986], [10.352, 9.984, 6.795], [3.048, 1.738, 11.347], [0.496, 4.172, 12.435], [9.738, 0.863, 8.925], [1.874, 2.63, 14.616], [5.798, 6.813, 7.208], [8.962, 5.434, 10.456], [4.536, 1.378, 9.032], [9.944, 0.983, 7.325], [3.575, 8.362, 7.657], [5.94, 7.543, 13.766], [6.461, 5.6, 6.38], [5.808, 2.727, 15.269], [6.073, 9.755, 7.05], [5.072, 1.325, 13.037], [9.519, 5.755, 8.944], [6.605, 8.215, 6.898], [3.15, 3.108, 7.416], [6.627, 10.364, 8.466], [1.504, 2.949, 9.344], [10.481, 7.232, 7.054], [4.848, 1.332, 22.457], [1.094, 7.488, 18.638], [1.346, 8.053, 23.846], [1.343, 9.307, 22.263], [8.255, 1.109, 18.955], [6.594, 5.468, 22.746], [3.284, 6.386, 15.978], [1.348, 6.581, 22.459], [6.594, 4.093, 24.216], [8.342, 9.309, 22.264], [10.095, 5.47, 22.746], [4.847, 2.801, 23.848], [8.114, 9.086, 17.981], [1.337, 4.681, 19.77], [0.893, 0.498, 16.678], [10.056, 5.503, 20.658], [8.345, 6.584, 22.456], [10.505, 6.737, 16.223], [4.912, 8.421, 17.638], [1.348, 4.055, 22.266], [6.658, 8.004, 19.771], [10.138, 0.121, 20.695], [3.012, 7.155, 17.813], [1.163, 9.079, 20.063], [3.373, 1.672, 19.268], [3.097, 1.654, 24.274], [3.095, 4.094, 24.225], [10.109, 1.91, 16.408], [8.434, 6.584, 20.167], [10.09, 1.655, 24.274], [3.097, 6.905, 24.274], [6.751, 5.38, 20.596], [10.336, 4.04, 18.611], [6.689, 7.419, 17.616], [2.283, 5.193, 18.074], [6.595, 9.345, 24.222], [8.346, 1.337, 22.448], [4.845, 6.583, 22.455], [3.137, 5.423, 20.632], [10.093, 0.219, 22.747], [4.908, 4.842, 19.996], [6.594, 6.902, 24.273], [10.095, 6.905, 24.272], [4.851, 9.308, 22.261], [4.842, 4.056, 22.265], [3.095, 0.219, 22.746], [3.18, 8.311, 19.703], [8.417, 6.458, 18.194], [1.344, 1.332, 22.463], [4.974, 9.26, 20.062], [4.847, 8.053, 23.846], [0.542, 9.981, 18.39], [3.096, 9.346, 24.215], [8.345, 2.803, 23.842], [4.13, 10.113, 16.87], [4.882, 0.244, 18.646], [8.345, 4.061, 22.26], [6.6, 1.652, 24.271], [8.344, 8.053, 23.847], [10.094, 4.096, 24.218], [6.598, 0.216, 22.746], [4.973, 5.977, 18.342], [3.068, 0.178, 20.589], [9.966, 8.134, 17.486], [8.295, 9.931, 19.91], [6.308, 5.913, 15.954], [1.345, 2.804, 23.851], [1.864, 2.777, 19.823], [3.096, 5.466, 22.751], [10.09, 9.346, 24.219], [9.642, 8.203, 19.996], [6.508, -0.006, 20.705], [1.573, 7.719, 14.645], [2.254, 3.355, 15.991], [9.412, 2.583, 20.266], [4.66, 3.212, 18.934], [3.466, 9.82, 11.1], [7.35, 9.292, 12.25], [2.778, 1.085, 17.452], [10.23, 9.558, 15.941], [4.397, 4.431, 16.455], [3.161, 2.96, 13.696], [8.166, 6.245, 13.913], [7.947, 0.67, 16.698], [5.328, 0.166, 15.417], [9.899, 0.495, 13.591], [0.164, 5.75, 13.12], [10.788, 4.485, 16.57], [2.522, 8.984, 16.588]]}, "notes_on_the_results": {"known_limit": "Where our DFT code holds a lanthanide's 4f shell in the core, it uses pslibrary's PAW files with an added f projector. That projector was set by agreement with VASP, so a repeat in VASP isn't wholly independent. "}, "run_times": ["melt and quench of 2 cells with the learned potential PET-MAD, 64 runs (161 atoms): 1,930 to 5,712 s each on 4 vCPUs (AMD EPYC, Intel Xeon).", "r²SCAN relaxation in our DFT code, 128 runs (161 atoms): 146 to 1,354 s each on 16 vCPUs (AMD EPYC, Intel Xeon).", "HSE06 single point in our DFT code, 4 runs (161 atoms): 535 to 1,103 s each on 16 vCPUs (AMD EPYC, Intel Xeon)."]}